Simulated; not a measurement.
{"formula": "LiCeYS4", "space_group": "Imma", "property": "orbital make-up of the electronic states", "method": {"name": "r²SCAN+rVV10, with Löwdin's projections of the states", "program": "our DFT code", "known_error": "In our tests on 61 crystals, our DFT code and VASP agreed within 0.05 eV on a centre and 1 point on a share nine times in ten, but another choice of orbitals often changes a share by 10 to 60% of itself, and typically moves a centre by 0.1 eV, or by 0.3 for an early metal's d and 0.7 for a metal's p."}, "notes": ["Our DFT code projects the states on free atoms' orbitals, made orthogonal by Löwdin's method, and our own script averages over energy, so counts and shares are approximate.", "A shell's centre is the mean energy of the middle 80% of its filled states, over all its element's atoms, and its marks are the means around their 10% and 90% points. Its count includes its share of the bonds, so a formally empty shell has one too.", "The shares of the highest filled and the lowest empty state are means over any states that are degenerate with them. Those within 0.3 eV can differ, since a flatter band nearby can outweigh that state.", "The rest of the states lies in shells that aren't named, such as most elements' outer s, or in no orbital, as between the atoms. Most metals' empty p shells aren't projected on, so their neighbours' counts and shares take in part of that weight.", "The d shells of Ce and Y are wide enough to take in part of the neighbours' states, so their weight in the filled states can be too high.", "These states are calculated without spin–orbit coupling, which would split Ce 4f.", "The remaining notes are on the crystal's structure and ground state.", "r²SCAN leaves the 4f electron of trivalent Ce at the Fermi level, which can make an insulator a metal. A partly filled 4f shell has several states in r²SCAN, and a calculation can end in one that is up to 0.1 eV per atom above the lowest.", "The gap in r²SCAN+rVV10 is typically 20 to 30% too narrow, by our tests."], "caution": "The crystal's structure or ground state is in some doubt; see the notes after the results.", "structure": {"cell": {"a": 7.828, "b": 8.101, "c": 11.129}, "sites": [["Li", "4e", 0, 0.25, 0.6343], ["Ce", "4a", 0, 0, 0], ["Y", "4c", 0.25, 0.25, 0.25], ["S", "8h", 0, 0.0153, 0.2428], ["S", "8i", 0.2355, 0.25, 0.0042]], "relaxed_in": "r²SCAN+rVV10", "starting_structure": "a calculated one from the Alexandria database"}, "values": {"filled_shells": {"Ce 5d": {"electrons_per_atom": 2.1, "centre_eV": null, "lower_mark_eV": null, "upper_mark_eV": -1.0}, "Ce 4f": {"electrons_per_atom": 1.0, "centre_eV": -0.58, "lower_mark_eV": -1.5, "upper_mark_eV": -0.2}, "Y 4d": {"electrons_per_atom": 1.7, "centre_eV": null, "lower_mark_eV": null, "upper_mark_eV": -0.8}, "S 3p": {"electrons_per_atom": 4.7, "centre_eV": -1.28, "lower_mark_eV": -2.3, "upper_mark_eV": -0.3}}, "shares_within_0.3_eV_of_the_valence_band_top_percent": {"S 3p": 82, "Ce 4f": 13, "Y 4d": 2, "Ce 5d": 1, "the rest": 2}, "shares_within_0.3_eV_of_the_conduction_band_bottom_percent": {"Ce 4f": 97, "S 3p": 2, "Y 4d": 1}, "shares_of_the_highest_filled_state_percent": {"S 3p": 93, "Ce 4f": 3, "Ce 5d": 2, "the rest": 2}, "shares_of_the_lowest_empty_state_percent": {"Ce 4f": 98, "Y 4d": 1, "S 3p": 1}}, "ground_state": {"method": "r²SCAN+rVV10", "program": "our DFT code", "energy_above_hull_meV_per_atom": 84, "magnetic_order": "none"}, "notes_on_the_results": {"notes": ["Part of Ce 5d lies far down, among the s bands, which pull its lower mark down to −11.1 eV, and can pull its centre too, which comes out at −2.96 eV, so neither is given as a value.", "Part of Y 4d lies far down, among the s bands, which pull its lower mark down to −10.8 eV, and can pull its centre too, which comes out at −2.53 eV, so neither is given as a value.", "Energies are from the valence-band top, and states are counted down to −12 eV, or −17 for Ce 5d, Y 4d and S 3p. A shell may have gaps between its marks, so its centre is a mean and needn't be a level. Weight in a distant band can pull a mark far out, and the centre too.", "The remaining notes are on the crystal's structure and ground state.", "Its Ce comes out tetravalent, with no moment, which is doubtful in a compound without N, O, F or Cl: in our tests Ce was trivalent in all 30 such compounds that had a gap and a measured structure, though most of their formulas ask for that. So the real crystal, if it exists, may have moments on Ce, and then a narrower gap or none, whatever the method's usual error."]}, "run_times": {"this_property": ["Our DFT code, r²SCAN+rVV10 single point with density of states (14 atoms, 4×4×4 k-mesh, 9×9×9 k-mesh for the density of states): 40 s on 16 vCPUs (Intel Xeon)."]}}